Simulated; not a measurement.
{"formula": "MgHg3Te4", "space_group": "P-43m", "property": "surface energy and band edges", "of": {"face": "(2 1 0)", "terminations": ["half a plane of Te, with 2 Hg at 0.70 Å beneath it as cut", "half a plane of Te, with MgHg at 0.72 Å beneath it as cut"]}, "method": {"name": "r²SCAN+rVV10 on a slab", "program": "dft"}, "notes": ["The cut leaves half of one plane on each side, and a face that ends in a whole plane can have very different values.", "The cut breaks 7.4 Hg–Te (2.83 Å) and 1.1 Mg–Te (2.79 Å) bonds per nm², for the two new faces together.", "The slab's two sides differ, so its energy and stress are their means, and any pair of numbers is in the order of the terminations.", "The slab is bare and stoichiometric. A learned potential (PET-OMat) chose its cut and starting positions, from which r²SCAN+rVV10 relaxed it, with its middle held.", "The values leave out spin–orbit coupling.", "The remaining notes are on the crystal's structure and ground state.", "The ground state's two gaps alone don't show whether spin–orbit coupling has inverted the bands.", "With spin–orbit coupling a gap in r²SCAN+rVV10 is usually too narrow, unless the bands are inverted, so it needn't be nearer the real one than the gap without."], "caution": "Some of these results are doubtful; see the notes after them.", "values": {"mean_surface_energy_J_per_m2": null, "ionisation_energy_eV": null, "electron_affinity_eV": null}, "structure": {"cell": {"a": 6.504}, "sites": [["Mg", "1a", 0, 0, 0], ["Hg", "3c", 0, 0.5, 0.5], ["Te", "4e", 0.2473, 0.2473, 0.2473]], "relaxed_in": "r²SCAN+rVV10", "starting_structure": "a calculated one, made by putting other elements into a structure from the Materials Project or the Crystallography Open Database and relaxing it with the learned potential PET-OMat", "slab": {"atoms": 48, "thickness_A": 17.5, "surface_cell": {"a": 6.5, "b": 14.54, "gamma": 90.0}}}, "ground_state": {"method": "r²SCAN+rVV10", "program": "dft", "energy_above_hull_meV_per_atom": 13, "magnetic_order": "none"}, "notes_on_the_results": {"notes": ["More than 3.5 Å below the face, neighbouring atoms move 0.6 Å against each other as the slab relaxes, so it may no longer be a piece of this crystal. So its figures are unreliable, and none is given as a value.", "The remaining notes are on the crystal's structure and ground state.", "In r²SCAN+rVV10, a gap as narrow as this crystal's is often half the real one, or less."], "on_the_method": {"known_error": "None applies, since it gives no value."}}, "run_times": {"this_property": ["The learned potential PET-OMat, first guess at the structure, which DFT may not use (8 atoms): 13 s on 4 vCPUs (Intel Xeon).", "The learned potential PET-OMat, screening and relaxations of candidate slabs, 3 runs (at most 128 atoms): from 45 s (1 face) to 3.5 min (9 faces) on 16 vCPUs, summing to 5.4 min.", "r²SCAN+rVV10 relaxation in a fixed cell, 8 runs (cell with vacuum): from 19 s (16 atoms, 16 k-points, 6 steps) to 2.8 min (40 atoms, 12 k-points, 7 steps) on 16 vCPUs, summing to 13 min.", "r²SCAN+rVV10 single point, 6 runs: from 15 s (8 atoms, 150 k-points) to 58 s (24 atoms, 6 k-points, cell with vacuum) on 4 vCPUs, summing to 3.5 min.", "r²SCAN+rVV10 single point, 11 runs (cell with vacuum): from 17 s (24 atoms, 25 k-points) to 84 s (48 atoms, 10 k-points) on 16 vCPUs (AMD EPYC), summing to 9.8 min.", "r²SCAN+rVV10 single point with band energies, 4 runs (cell with vacuum): from 76 s (24 atoms, 25 k-points, bands at 11 k-points) to 3.3 min (48 atoms, 10 k-points, bands at 17 k-points) on 16 vCPUs, summing to 9.2 min.", "r²SCAN+rVV10 single point with band energies, 2 runs (8 atoms, bands at 1 k-point): 11 s (54 k-points) and 11 s (5×5×5 k-mesh) on 4 vCPUs (AMD EPYC).", "HSE06 single point with band energies (8 atoms, 54 k-points, bands at 1 k-point): 37 s on 16 vCPUs (AMD EPYC).", "HSE06 single point, 3 runs (cell with vacuum): from 4.7 min (16 atoms, 9 k-points) to 60 min (32 atoms, 6 k-points) on 16 vCPUs (AMD EPYC), summing to 73 min.", "Together these used 30 vCPU-hours.", "These runs were for 4 cuts of its faces together."]}}